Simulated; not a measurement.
{"formula": "Na2In2SiS6", "space_group": "Cc", "property": "relaxed structure and ground state", "method": {"name": "vdW-DF2", "program": "VASP 6.6.1", "in_general": "The crystal is relaxed with density functional theory in VASP, a plane-wave PAW code, using vdW-DF2, a nonlocal van der Waals functional, with spin. DFT starts from a learned potential's guess (PET-MAD or PET-OMat) where that lies near the starting structure, and from the starting structure too where the guess goes far. A few collinear magnetic orders are tried wherever a moment survives, and the relaxation keeps the starting symmetry unless such an order lowers it. All this is at 0 K, for perfectly ordered crystals, without zero-point energy, spin–orbit coupling or a Hubbard U. VASP gives the energies, forces and stresses, and our own optimiser moves the atoms and the cell, with the stress corrected for the finite cutoff."}, "structure": {"cell": {"a": 12.47, "b": 7.854, "c": 12.674, "beta": 109.1}, "sites": [["Na", "4a", 0, 0.0777, 0], ["Na", "4a", 0.2189, 0.2974, 0.6721], ["In", "4a", 0.0393, 0.4117, 0.315], ["In", "4a", 0.3541, 0.0584, 0.0099], ["Si", "4a", 0.2925, 0.2228, 0.2553], ["S", "4a", 0.0214, 0.2744, 0.4888], ["S", "4a", 0.2194, 0.0035, 0.3098], ["S", "4a", 0.2194, 0.2449, 0.0758], ["S", "4a", 0.2506, 0.4501, 0.3336], ["S", "4a", 0.415, 0.2092, 0.6289], ["S", "4a", 0.4759, 0.2282, 0.3046]], "relaxed_in": "vdW-DF2", "starting_structure": "a measured one from the Crystallography Open Database", "before_relaxation": {"space_group": "Cc", "cell": {"a": 11.983, "b": 7.786, "c": 12.126, "beta": 108.15}, "sites": [["Na", "4a", 0, 0.0696, 0], ["Na", "4a", 0.2175, 0.3169, 0.661], ["In", "4a", 0.0348, 0.4168, 0.3085], ["In", "4a", 0.3516, 0.0585, 0.0054], ["Si", "4a", 0.2909, 0.22, 0.2539], ["S", "4a", 0.0159, 0.2791, 0.4813], ["S", "4a", 0.216, 0.0031, 0.3085], ["S", "4a", 0.2194, 0.2454, 0.0715], ["S", "4a", 0.2478, 0.4441, 0.3333], ["S", "4a", 0.4147, 0.1982, 0.623], ["S", "4a", 0.4765, 0.2237, 0.3024]]}}, "values": {"volume_Å3_per_atom": 26.66, "density_g_per_cm3": 2.81, "formation_energy_eV_per_atom": -0.935, "band_gap_eV": 1.78, "least_direct_gap_eV": 1.78, "magnetic_order": "none"}, "measured": ["Measured at an unlisted temperature: a = 11.983 Å, b = 7.786 Å, c = 12.126 Å and β = 108.15° (Yohannan and Vidyasagar, Journal of Solid State Chemistry, 2016; COD 1561502). The relaxed volume is 9.1% larger. In the measured cell, the relaxed fractional coordinates put every atom within 0.18 Å of its measured place."], "notes_on_the_results": {"notes": ["Relaxed Na₂In₂SiS₆: space group Cc, 22 atoms in the primitive cell, 26.66 Å³ per atom, 2.81 g/cm³", "Neighbours: Na1 has 5 S at 2.78 to 3.14 Å [distorted NaS₅ trigonal bipyramid]. Na2 has 4 S (1 at 2.76, 2 at 2.78 and 1 at 2.94 Å) [NaS₄, with angles of 95 to 122°]. In1 and In2 have 4 S at 2.53 to 2.60 Å [InS₄ tetrahedron, angles 98 to 117°]. Si has 4 S (2 at 2.16, 1 at 2.17 and 1 at 2.19 Å) [SiS₄ tetrahedron, angles 104 to 116°]. S1 and S5 have 2 In at 2.53 to 2.55 Å and 2 Na at 2.76 to 2.79 Å. S2, S3 and S6 have 1 Si at 2.16 to 2.17 Å, 1 In at 2.57 to 2.60 Å and 1 Na at 2.84 to 2.94 Å. S4 has 1 Si at 2.19 Å, 1 In at 2.58 Å and 2 Na at 2.78 and 3.14 Å. The shortest In–Si distance is 3.67 Å, Na–Si 3.68 Å and In–In 3.90 Å.", "DFT ends in this structure both from the starting structure and from a learned potential's guess.", "Formation energy: −0.935 eV per atom, from bcc Na (space group Im-3m), tetragonal In (space group I4/mmm), Si (space group Fd-3m) and orthorhombic S₈ (space group Fddd).", "Magnetism: no moments survive from a start with parallel spins.", "Band gap (vdW-DF2): 1.78 eV, direct, at Γ."]}, "run_times": {"this_calculation": ["The learned potential PET-MAD, first guess at the structure, which DFT may not use (22 atoms): 13 s on 4 vCPUs (AMD EPYC).", "VASP, vdW-DF2 single point, 3 runs (22 atoms): from 88 s (15 k-points, spin-polarised, light settings) to 3.1 min (32 k-points) on 32 vCPUs, summing to 6.5 min.", "The learned potential PET-OMat, finite-difference Hessian to precondition DFT's relaxation, 2 runs (22 atoms): 13 to 17 s each on 4 vCPUs (AMD EPYC).", "VASP, vdW-DF2 relaxation, 2 runs (22 atoms): 5.7 min (9 k-points, 7 steps) and 6.2 min (15 k-points, 5 steps) on 32 vCPUs (AMD EPYC).", "VASP, vdW-DF2 single point with band energies (22 atoms, 18 k-points, bands at 55 k-points): 7.4 min on 32 vCPUs (AMD EPYC).", "Together these used 14 vCPU-hours."]}}